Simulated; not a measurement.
{"property": "formation energy and charge levels of a defect in a 2D semiconductor or insulator", "host": "monolayer InSe (GaSe type)", "formula": "InSe", "defect": "an interstitial of Co inside the layer", "symbol": "Co_i", "series": ["Interstitials in monolayer InSe, with what is put in changing", "Monolayers with Co as an interstitial, with the host changing"], "method": "Plane-wave PAW DFT in our DFT code, on a free-standing monolayer that repeats only in its plane, with no symmetry and no vibrations. r²SCAN+rVV10 made 103 rough relaxations in a cell of 36 sites at one k-point, from different sites, remade bonds, random moves and net spins, and from the lowest neutral shapes among 120 relaxations in the learned potential PET-MAD and in another. r²SCAN+rVV10 relaxed the lowest few at each charge in the main cell of 144 sites at Γ, and HSE06, which has no dispersion here, relaxed the lowest few of those, and each charge's shape at the next. r²SCAN+rVV10 also tried HSE06's lowest. rev-vdW-DF2 relaxed only r²SCAN+rVV10's lowest, or failing that HSE06's. Each of these three functionals has its own lattice, which is held. Forces were brought under 0.025 eV/Å. The charges from −2 to +2 were tried. The screened hybrid is a single point on HSE06's structure. It is r²SCAN with a share of exact exchange that follows the sheet's calculated screening, from 14% at short range to 100% at long range. Spin–orbit coupling is only in the values that name it, which are single points with any moment along the normal. Each listed charge's lowest state in the main cell was tested by our DFT code's search for lower electronic states. A charged cell is corrected to a lone defect by our own form of the dielectric-slab correction (after Komsa and others, Phys. Rev. X 4, 031044), with r²SCAN+rVV10's static polarisabilities and the far atoms' potentials.", "lab_check_and_known_error": "This kind missed its lab check for levels, sites and ionisation energies, and passed it for the type of doping. The levels were measured by tunnelling in Mo and W dichalcogenides on substrates, while these sheets are free, and are themselves uncertain by 0.1 to 0.35 eV. With spin–orbit shifts added, HSE06's one-electron levels missed 21 measured depths by 0.30 eV on average (14% of the gap, against a mark of 10%), mostly by being shallower, and ordered 87% of clearly different pairs rightly. Its charge transition levels missed 12 by 0.29 eV (15%), the screened hybrid's by 0.27 (14%), and both ordered only 55% rightly. HSE06 had the measured type of doping in 24 of 26 cases, and the site, shape or spin in 10 of 14, some of them measured on thicker crystals, and two hosts' ionisation energies missed by 3% on average. Before doubtful measurements were set aside those were 25 of 29, 10 of 15 and, for three hosts, 6%. No formation energy was checked against a measurement. In r²SCAN+rVV10, and mostly in Mo and W dichalcogenides, a cell about twice as large moved formation energies and levels by 0.02 eV on average (under 1% of the mean energy or gap), though a shallow carrier's can move by 0.2. In that functional VASP repeated 49 formation energies to 0.02 eV on average (0.7% of their mean size), and 99 levels to under 0.01 eV (0.3% of the gap). In 59 cases from across this kind, a search with three times the starts found an HSE06 state that was over 0.1 eV lower (4% of a typical gap) at 10 of 195 charges, by up to 0.85 eV, though at none in a Mo or W dichalcogenide.", "definitions": "A defect counts as named while its guests stay near their sites and no other atom leaves its own by most of a bond. Other defects of the same atoms, such as swaps, weren't searched in full. Charge transition levels are thermodynamic, between the lowest shapes and spins found at each charge, and include the weakly screened energy of charging a sheet in vacuum. Of the band gaps, only the screened hybrid's and G₀W₀'s have that energy too, so a level just beyond another method's edge (a negative depth) can be inside a free sheet's gap. The screened hybrid's depths can be a few tenths of an eV too large, as its gap is mostly wider than G₀W₀'s and lacks spin–orbit coupling. A substrate or a dielectric would narrow the gap, and make donors and acceptors shallower. A carrier spreads over the cell if its mean weight on the outer half of the atoms is over 60% of that on all. A charge that is only such a carrier isn't counted, and a method that doesn't hold a charge has no value for its levels. A defect that is positive at mid-gap acts as a donor, and one that is negative as an acceptor, while a neutral one may still be a deep trap. There two charges are given where a level lies within 0.1 eV, and a neutral defect's spread carrier counts as given up. The screening length is 2π times the in-plane polarisability. One-electron levels are Kohn–Sham eigenvalues above that method's valence band, aligned by the far atoms with no charge correction. They're among the ten bands on either side of the last filled one, less those that spread over the cell. Without spin or spin–orbit coupling each holds two electrons. HSE06's solid reservoirs have r²SCAN+rVV10's cells, which are scaled to its own minimum unless they hold layers, chains or molecules. In a limit that is rich in one of the host's elements, the monolayer sets the other's, and no further compound is considered. A method in which the monolayer is unstable against its elements has no such limits. Heights count from the bent sheet, and nearest atoms are in Å from the defect's middle, with z along the normal. Moments are Hirshfeld's. A small v is a vacancy.", "notes": ["The functionals differ over magnetic metals, and HSE06 suits them least, so formation energies from metallic Co are less sure, though the levels don't rest on that. In HSE06, r²SCAN+rVV10 and rev-vdW-DF2 that metal has 2.0, 1.7 and 1.6 μB, and a cohesion of 3.2, 4.9 and 5.2 eV an atom.", "Co_i(-1) has opposed moments in HSE06, which favours them, so it may be a broken-symmetry stand-in for the true spin state. Its largest moment is 1.0 μB there, and 0.0 in r²SCAN+rVV10.", "In r²SCAN+rVV10 the level to the charge -2 lies well inside the conduction band, and isn't listed."], "host_values": {"lattice_constants_Å": {"HSE06": [4.039], "r²SCAN+rVV10": [4.007], "rev-vdW-DF2": [4.049]}, "bonds_in_HSE06_Å": {"In–Se": [2.65], "In–In": [2.8]}, "band_gap_eV": {"HSE06": 2.27, "screened hybrid": 3.18, "r²SCAN+rVV10": 2.07, "rev-vdW-DF2": 1.46, "r²SCAN+rVV10 with spin–orbit coupling": 2.05, "G₀W₀ from r²SCAN, on HSE06's structure": 3.02}, "valence_band_from_the_vacuum_eV": {"HSE06": -6.43, "screened hybrid": -6.95, "r²SCAN+rVV10": -6.27, "rev-vdW-DF2": -6.16, "r²SCAN+rVV10 with spin–orbit coupling": -6.24}, "static_screening_length_in_r²SCAN+rVV10_Å": 40.1, "carriers_trapped_by_the_perfect_sheet": {"about": "In the same cells and methods, the sheet with no defect was searched for a pair of holes or of electrons that traps itself, from joined atoms and broken bonds, and in HSE06 for a single carrier, from a few distortions. A positive depth means that they are lower trapped than in the band, and a negative one that the state is metastable. No barrier to trapping was calculated, and none of this was checked against a measurement.", "states": [{"carriers": "a hole", "structure_in_HSE06": "No bond is made or broken. The largest moment is 0.09 μB, on Se.", "transition": "(+1/0)", "above_the_valence_band_eV": {"HSE06": -0.24, "screened hybrid": 0.2}}, {"carriers": "two holes", "structure_in_HSE06": "One In lies 1.09 Å outwards from a site of In, with 3 Se at 2.52 Å. One In lies 1.09 Å outwards from a site of In, with 3 Se at 2.52 Å. Those two sites are 2.80 Å apart, one above the other.", "transition": "(+2/0)", "above_the_valence_band_eV": {"HSE06": -0.41, "screened hybrid": -0.05, "r²SCAN+rVV10": -0.74}}]}, "formation_energy_eV_per_formula_unit": {"HSE06": -1.29, "r²SCAN+rVV10": -1.2, "rev-vdW-DF2": -0.89}}, "formation_energy_when_neutral_eV": {"from hcp Co": {"HSE06": 1.55, "r²SCAN+rVV10": 1.85, "rev-vdW-DF2": 1.82}}, "energy_released_as_the_free_neutral_atom_joins_the_sheet_eV": {"HSE06": 1.69, "r²SCAN+rVV10": 3.05, "rev-vdW-DF2": 3.35}, "charge_with_the_Fermi_level_at_mid_gap": {"HSE06": "+1", "screened hybrid": "+1", "r²SCAN+rVV10": "+1 or 0", "rev-vdW-DF2": "0"}, "charges_stable_within_the_gap": {"HSE06": [1, 0], "screened hybrid": [1, 0, -1]}, "charge_transition_levels": [{"transition": "(+2/+1)", "from_the_vacuum_eV": {"HSE06": -6.96, "screened hybrid": -7.06, "r²SCAN+rVV10": -7.05, "rev-vdW-DF2": -7.0, "r²SCAN+rVV10 with spin–orbit coupling": -7.04}, "above_the_valence_band_eV": {"HSE06": -0.53, "screened hybrid": -0.11, "r²SCAN+rVV10": -0.78, "rev-vdW-DF2": -0.84, "r²SCAN+rVV10 with spin–orbit coupling": -0.8}, "below_the_conduction_band_eV": {"HSE06": 2.79, "screened hybrid": 3.29, "r²SCAN+rVV10": 2.85, "rev-vdW-DF2": 2.3, "r²SCAN+rVV10 with spin–orbit coupling": 2.85}, "notes_on_the_results": {"caution": ["In HSE06 and the screened hybrid the perfect sheet's own level for trapped holes is deeper than this one or within 0.2 eV of it, so in this step the defect holds them little better, if at all."]}}, {"transition": "(+1/0)", "from_the_vacuum_eV": {"HSE06": -4.82, "screened hybrid": -4.88, "r²SCAN+rVV10": -5.28, "rev-vdW-DF2": -5.76, "r²SCAN+rVV10 with spin–orbit coupling": -5.28}, "above_the_valence_band_eV": {"HSE06": 1.61, "screened hybrid": 2.06, "r²SCAN+rVV10": 0.99, "rev-vdW-DF2": 0.4, "r²SCAN+rVV10 with spin–orbit coupling": 0.96}, "below_the_conduction_band_eV": {"HSE06": 0.66, "screened hybrid": 1.12, "r²SCAN+rVV10": 1.08, "rev-vdW-DF2": 1.07, "r²SCAN+rVV10 with spin–orbit coupling": 1.09}}, {"transition": "(0/-1)", "from_the_vacuum_eV": {"HSE06": -3.81, "screened hybrid": -3.92, "r²SCAN+rVV10": -4.32, "rev-vdW-DF2": -4.79, "r²SCAN+rVV10 with spin–orbit coupling": -4.32}, "above_the_valence_band_eV": {"HSE06": 2.63, "screened hybrid": 3.03, "r²SCAN+rVV10": 1.95, "rev-vdW-DF2": 1.37, "r²SCAN+rVV10 with spin–orbit coupling": 1.92}, "below_the_conduction_band_eV": {"HSE06": -0.36, "screened hybrid": 0.15, "r²SCAN+rVV10": 0.12, "rev-vdW-DF2": 0.09, "r²SCAN+rVV10 with spin–orbit coupling": 0.12}}], "agreement_of_the_methods": "HSE06, r²SCAN+rVV10 and rev-vdW-DF2 agree on the sign of the formation energy from the elements, and span 0.30 eV, or 16% of the largest. HSE06, screened hybrid, r²SCAN+rVV10 and rev-vdW-DF2 disagree on its charge at mid-gap, though a level lies close to there. From the vacuum, the 4 functionals' (+2/+1) levels span 0.10 eV, or 4% of HSE06's gap. From the vacuum, the 4 functionals' (+1/0) levels span 0.94 eV, or 41% of HSE06's gap. From the vacuum, the 4 functionals' (0/-1) levels span 0.98 eV, or 43% of HSE06's gap.", "states": [{"charge": 2, "method": "HSE06", "net_spin_μB": 3, "structure": "One Co lies in the sheet's middle plane, in line with a site of Se along the normal, with 2 Se at 2.37 and 2.43 Å and 6 In at 2.94 (×3) and 2.96 (×3) Å.", "largest_moments_μB": ["Co 2.31", "Se 0.09", "In 0.05", "In 0.05", "In 0.05"], "Bader_charges_e": ["Co +0.47"], "one_electron_levels_in_the_gap_eV": {"HSE06": ["0.82: down, empty, 38% on In, 32% on Se, 30% on Co", "1.83 (×2): down, empty, 69% on Co, 16% on Se, 15% on In"], "r²SCAN+rVV10 with spin–orbit coupling": ["0.31: empty", "0.78 (×2): empty", "1.87 (×2): empty"]}, "charge_correction_eV": 2.72, "nearest_atoms": ["Co 0.00 0.00 0.04", "Se 0.00 0.00 2.41", "Se 0.00 0.00 -2.39", "In 2.24 1.30 1.44", "In 0.00 -2.59 1.44", "In -2.25 1.29 1.44", "In 2.21 1.28 -1.45", "In -0.01 -2.56 -1.45", "In -2.22 1.28 -1.45"], "next_states_found": [{"higher_by_eV": {"HSE06": 0.25}, "net_spin_μB": 1, "structure": "One Co lies in the sheet's middle plane, in line with a site of Se along the normal, with 2 Se at 2.49 Å and 6 In at 2.87 Å."}]}, {"charge": 1, "method": "HSE06", "net_spin_μB": 2, "structure": "One Co lies in the sheet's middle plane, in line with a site of Se along the normal, with 2 Se at 2.65 Å and 6 In at 2.79 (×2) and 2.81 (×4) Å.", "largest_moments_μB": ["Co 1.84"], "Bader_charges_e": ["Co +0.19"], "one_electron_levels_in_the_gap_eV": {"HSE06": ["0.02: up, filled, 62% on Se, 31% on In, 6% on Co"], "r²SCAN+rVV10 with spin–orbit coupling": ["0.04: filled", "1.53: empty", "1.72: empty"]}, "charge_correction_eV": 0.68, "nearest_atoms": ["Co 0.00 0.00 0.00", "Se -0.01 0.01 2.65", "Se -0.01 0.01 -2.65", "In -0.03 -2.39 -1.44", "In -0.03 -2.39 1.45", "In 2.09 1.19 -1.45", "In 2.09 1.19 1.45", "In -2.11 1.17 1.45", "In -2.11 1.17 -1.44"], "next_states_found": [{"higher_by_eV": {"HSE06": 0.16}, "net_spin_μB": 2, "structure": "One Co lies 0.05 Å from the sheet's middle plane, in line with a site of Se along the normal, with 2 Se at 2.35 and 2.40 Å and 6 In at 2.92 (×2), 2.94 and 2.98 (×3) Å."}]}, {"charge": 0, "method": "HSE06", "net_spin_μB": 1, "structure": "One Co lies in the sheet's middle plane, in line with a site of Se along the normal, with 6 In at 2.65 Å and 2 Se at 2.92 Å.", "largest_moments_μB": ["Co 1.18"], "Bader_charges_e": ["Co -0.24"], "one_electron_levels_in_the_gap_eV": {"HSE06": ["0.03 (×3): up, filled, 62% on Se, 30% on In, 7% on Co", "0.72 (×2): down, filled, 72% on Co, 15% on In, 13% on Se"], "r²SCAN+rVV10 with spin–orbit coupling": ["0.02: filled", "0.08 (×2): filled", "0.17: filled", "0.20: filled", "0.95: filled", "1.03: filled"]}, "nearest_atoms": ["Co 0.00 0.00 0.00", "In 1.92 1.11 -1.45", "In 0.00 -2.22 -1.45", "In 1.91 1.11 1.45", "In 0.00 -2.21 1.45", "In -1.92 1.11 -1.45", "In -1.92 1.11 1.45", "Se -0.01 0.00 -2.92", "Se -0.01 0.00 2.93"], "next_states_found": [{"higher_by_eV": {"HSE06": 0.17}, "net_spin_μB": 1, "structure": "One Co lies 0.38 Å from the sheet's middle plane, in line with a site of Se along the normal, with 1 Se at 2.56 Å and 6 In at 2.57 (×2), 2.67 (×3) and 2.90 Å."}, {"higher_by_eV": {"HSE06": 0.32}, "net_spin_μB": 3, "structure": "One Co lies 0.05 Å from the sheet's middle plane, in line with a site of Se along the normal, with 1 Se at 2.64 Å and 6 In at 2.65, 2.72 (×2), 2.75 (×2) and 2.95 Å."}]}, {"charge": -1, "method": "HSE06", "net_spin_μB": 0, "structure": "One Co lies 0.29 Å from the sheet's middle plane, in line with a site of Se along the normal, with 6 In at 2.55 (×3) and 2.64 (×3) Å and 1 Se at 2.70 Å.", "largest_moments_μB": ["Co 1.03", "Se -0.26", "Se -0.10", "In -0.08", "In -0.08", "In -0.08", "In -0.07"], "Bader_charges_e": ["Co -0.36"], "one_electron_levels_in_the_gap_eV": {"HSE06": ["0.06: up, filled, 64% on Se, 27% on In, 9% on Co", "0.29 (×2): up, filled, 49% on Se, 30% on In, 22% on Co", "0.06 (×2): down, filled, 63% on Se, 33% on In, 5% on Co", "0.27 (×2): down, filled, 52% on Co, 32% on Se, 16% on In", "0.88 (×2): down, filled, 68% on Co, 17% on In, 15% on Se", "1.51: down, filled, 46% on Se, 30% on In, 24% on Co"], "r²SCAN+rVV10 with spin–orbit coupling": ["0.08 (×4): filled", "0.48 (×2): filled", "0.55 (×2): filled", "0.76 (×2): filled", "0.99 (×2): filled", "1.05 (×2): filled"]}, "charge_correction_eV": 0.69, "nearest_atoms": ["Co 0.00 0.00 -0.24", "In 1.94 1.12 -1.46", "In -1.94 1.12 -1.46", "In 0.00 -2.24 -1.46", "In 1.66 0.96 1.57", "In -1.66 0.96 1.57", "In 0.00 -1.91 1.57", "Se 0.00 0.00 -2.94", "Se 0.00 0.00 3.50"]}], "lowest_neutral_shapes_of_the_search": [{"method": "r²SCAN+rVV10, roughly, in the small cell", "above_the_lowest_eV": 0.0, "net_spin_μB": 1, "structure": "One Co lies in the sheet's middle plane, in line with a site of Se along the normal, with 6 In at 2.64 Å and 2 Se at 2.94 Å."}, {"method": "r²SCAN+rVV10, roughly, in the small cell", "above_the_lowest_eV": 0.18, "net_spin_μB": 1, "structure": "One Co lies 0.36 Å from the sheet's middle plane, in line with a site of Se along the normal, with 6 In at 2.55 (×2), 2.60, 2.66 (×2) and 2.79 Å and 1 Se at 2.59 Å."}, {"method": "r²SCAN+rVV10, roughly, in the small cell", "above_the_lowest_eV": 0.35, "net_spin_μB": 1, "structure": "One Co lies in the sheet's middle plane, in line with a site of Se along the normal, with 2 Se at 2.46 Å and 6 In at 2.73 (×2), 2.87 (×2) and 2.94 (×2) Å."}, {"method": "r²SCAN+rVV10, roughly, in the small cell", "above_the_lowest_eV": 0.63, "net_spin_μB": 3, "structure": "One Co lies 0.08 Å from the sheet's middle plane, in line with a site of Se along the normal, with 1 Se at 2.62 Å and 6 In at 2.63, 2.69 (×2), 2.71 (×2) and 2.89 Å."}], "run_times": ["r²SCAN+rVV10 single point in our DFT code (36 atoms): 12 s on 4 vCPUs (AMD EPYC).", "r²SCAN+rVV10 rough relaxations of the search, up to eight in turn, in our DFT code, 21 runs (37 atoms): 64 to 1,986 s each on 4 vCPUs (AMD EPYC 9755).", "relaxations with a learned potential, and not DFT (37 atoms): 3 s on one shared H100.", "relaxations with the learned potential PET-MAD, and not DFT (37 atoms): 82 s on 16 vCPUs (Intel Xeon).", "r²SCAN+rVV10 single point in our DFT code, 4 runs (144 to 145 atoms): 93 to 841 s each on 16 vCPUs (AMD EPYC, AMD EPYC 9755, Intel Xeon 6975P-C).", "r²SCAN+rVV10 relaxation in our DFT code, in which at least one calculation stopped for want of memory, 11 runs (145 atoms): 196 to 696 s each on 16 vCPUs (AMD EPYC 9755, Intel Xeon 6975P-C, Intel Xeon Platinum 8259CL).", "r²SCAN+rVV10 relaxation in our DFT code, 11 runs (145 atoms): 21 to 60 s each on one H100.", "HSE06 single point in our DFT code (144 atoms): 15 s on one H200.", "HSE06 relaxation in our DFT code, 12 runs (145 atoms): 25 to 90 s each on one H100.", "r²SCAN+rVV10 relaxation in our DFT code (145 atoms): 335 s on 16 vCPUs (Intel Xeon 6975P-C).", "HSE06 search for a lower electronic state in our DFT code, 4 runs (145 atoms): 91 to 349 s each on one H100.", "r²SCAN+rVV10 search for a lower electronic state in our DFT code, in which at least one calculation stopped for want of memory, 5 runs (145 atoms): 242 to 745 s each on 16 vCPUs (AMD EPYC 9755, Intel Xeon 6975P-C).", "r²SCAN+rVV10 search for a lower electronic state in our DFT code, 5 runs (145 atoms): 34 to 104 s each on one H100.", "screened hybrid single point in our DFT code (144 atoms): 60 s on one H200.", "screened hybrid single point with a search for a lower electronic state in our DFT code, 4 runs (145 atoms): 300 to 1,764 s each on one H100.", "rev-vdW-DF2 single point in our DFT code (144 atoms): 48 s on 16 vCPUs (AMD EPYC).", "rev-vdW-DF2 relaxation with a search for a lower electronic state in our DFT code, 4 runs (145 atoms): 194 to 1,339 s each on 16 vCPUs (AMD EPYC 9755, Intel Xeon 6975P-C).", "r²SCAN+rVV10 spin–orbit single point in our DFT code (144 atoms): 19 s on one H200.", "r²SCAN+rVV10 spin–orbit single point with a search for a lower electronic state in our DFT code, 4 runs (145 atoms): 41 to 385 s each on one H100.", "r²SCAN+rVV10 single point in our DFT code, in which at least one calculation stopped for want of memory, 2 runs (145 atoms): 271 to 279 s each on 16 vCPUs (AMD EPYC 9755).", "r²SCAN+rVV10 single point in our DFT code, 2 runs (145 atoms): 19 to 23 s each on one H100."]}